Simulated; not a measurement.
{"formula": "Rb4Ag2BiAs", "space_group": "Amm2", "property": "relaxed structure and formation energy", "method": {"name": "r²SCAN+rVV10", "program": "dft"}, "notes": ["A learned potential took the relaxation's first steps, and DFT finished it. No distortion of lower symmetry was looked for, except any that an order of spins or orbitals brings, so the crystal may be unstable against one.", "The values with spin–orbit coupling rest on a further run, with no atom moved. All the others leave it out.", "The hull is built from a list of measured and predicted phases of these elements, in the same method. Most of those were relaxed by a learned potential and then loosely by DFT, which in a few left the potential's cell as it was.", "In our tests the cohesive energies of 22 transition metals missed by 0.4 eV per atom on average, and a compound carries its elements' errors in proportion.", "Without spin–orbit coupling, which lowers free atoms of Tl, Pb, Bi and Po, the cohesive energy is too high.", "A label such as Rb1 counts that element's sites, in the structure's order.", "The formation energy is relative to bcc Rb, fcc Ag, rhombohedral Bi and grey As.", "Our list of phases has no other structure of this formula, so none was compared.", "The gap in r²SCAN+rVV10 is typically 20 to 30% too narrow, by our tests.", "With spin–orbit coupling a gap in r²SCAN+rVV10 is usually too narrow, so it needn't be nearer the real one than the gap without."], "values": {"formation_energy_eV_per_atom": -0.42, "energy_above_hull_meV_per_atom": 7, "cohesive_energy_eV_per_atom": 2.33, "band_gap_eV": 1.3, "gap_is_direct": true, "least_direct_gap_eV": 1.3, "density_g_per_cm3": 4.94, "volume_Å3_per_atom": 35.34, "magnetic_order": "none", "formation_energy_with_spin_orbit_eV_per_atom": -0.413, "band_gap_with_spin_orbit_eV": 1.15, "least_direct_gap_with_spin_orbit_eV": 1.19, "dimensions_of_bonding": 3, "is_polar": true, "nearest_neighbours_Å": {"Ag–As": 2.54, "Ag–Bi": 2.76, "Rb–Rb": 3.51, "Rb–As": 3.62}, "neighbours": {"Rb1": "7 Rb (1 at 3.51, 4 at 3.99 to 4.02 and 2 at 4.52 Å), 4 Ag (2 at 3.65 and 2 at 4.24 Å), 2 Bi at 3.69 and 3.80 Å and 2 As at 3.70 Å", "Rb2": "2 As at 3.62 Å, 5 Rb (1 at 3.81, 2 at 3.99 and 2 at 4.02 Å), 2 Bi at 3.83 Å and 4 Ag (2 at 3.90 and 2 at 3.92 Å)", "Ag": "1 As at 2.54 Å, 1 Bi at 2.76 Å, 1 Ag at 2.96 Å and 8 Rb at 3.65 to 4.24 Å [1 more Ag at 3.43 Å]", "Bi": "2 Ag at 2.76 Å (77° apart) and 8 Rb (2 at 3.69, 2 at 3.80 and 4 at 3.83 Å)", "As": "2 Ag at 2.54 Å (71° apart) and 8 Rb (4 at 3.62 and 4 at 3.70 Å)"}, "lowest_mixture_of_other_formulas": [{"formula": "Rb3Ag3As2", "space_group": "R-3m", "share_of_atoms": 0.5, "formation_energy_eV_per_atom": -0.416, "structure_is_by_analogy": true}, {"formula": "Rb5AgBi2", "space_group": "R-3m", "share_of_atoms": 0.5, "formation_energy_eV_per_atom": -0.44, "structure_is_from": "Alexandria"}], "energy_above_that_mixture_meV_per_atom": 7}, "structure": {"cell": {"a": 6.39, "b": 10.737, "c": 8.242}, "sites": [["Rb", "4d", 0, 0.1637, 0], ["Rb", "4e", 0.5, 0.1773, 0.2958], ["Ag", "4c", 0.2684, 0, 0.6716], ["Bi", "2a", 0, 0, 0.4085], ["As", "2b", 0.5, 0, 0.9218]], "relaxed_in": "r²SCAN+rVV10", "before_relaxation": {"source": "a calculated one from the Open Quantum Materials Database", "space_group": "Amm2", "cell": {"a": 6.567, "b": 10.906, "c": 8.288}, "sites": [["Rb", "4d", 0, 0.1649, 0], ["Rb", "4e", 0.5, 0.177, 0.3027], ["Ag", "4c", 0.2687, 0, 0.6722], ["Bi", "2a", 0, 0, 0.41], ["As", "2b", 0.5, 0, 0.9207]]}}, "notes_on_the_results": {"notes": ["The relaxed crystal is itself among the listed phases, one from OQMD.", "No moments survive from a start with parallel spins.", "The band gap is direct, at Γ. The valence bands are as high at a point near k = (0.2, 0, 0), to within 0.01 eV. Here k is in the reciprocal axes of the conventional cell."], "on_the_method": {"known_error": "On compounds with a large volume per atom in our tests, it missed measured formation enthalpies by 0.06 eV per atom and volumes by 1.7% on average. Its competing phases and elements may have used any of our builds. Put on one zero, their energies agreed within 0.13 meV per atom in nine of ten, but about one magnetic run in fifty ended in another state."}}, "run_times": {"relaxation_and_ground_state": ["The learned potential PET-MAD, first guess at the structure, which DFT may not use (8 atoms): 11 s on 4 vCPUs (AMD EPYC).", "r²SCAN+rVV10 single point, 2 runs (8 atoms): 11 s (3×3×3 k-mesh) and 22 s (36 k-points, spin-polarised) on 4 vCPUs (Intel Xeon).", "r²SCAN+rVV10 relaxation (8 atoms, 36 k-points, 6 steps): 29 s on 4 vCPUs (Intel Xeon).", "r²SCAN+rVV10 relaxation (8 atoms, 144 k-points, 5 steps): 19 s on 16 vCPUs (Intel Xeon).", "r²SCAN+rVV10 single point with band energies, 2 runs (8 atoms, 36 k-points): 18 s (bands at 15 k-points) and 24 s (bands at 55 k-points) on 4 vCPUs (Intel Xeon).", "r²SCAN+rVV10+SOC single point with band energies, 2 runs (8 atoms, 3×3×3 k-mesh): 9 s (with a search for the band edges over many further k-points) and 14 s (bands at 11 k-points) on 16 vCPUs.", "Together these used 19 vCPU-minutes."]}}